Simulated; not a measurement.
{"formula": "Ti4O7", "space_group": "C2/m", "property": "a calculation that gave no result", "of": {"calculation": "magnetocrystalline anisotropy", "settings": {"functional": "r2SCAN", "self-consistent": false}}, "method": {"name": "magnetocrystalline anisotropy, for the crystal as relaxed in r²SCAN+U (U = 1.4 eV on Ti)", "program": "dft"}, "notes": ["The remaining notes are on the crystal's structure and ground state.", "r²SCAN+U can choose the wrong magnetic order, or give one to a crystal that really has none.", "A U can give moments to a compound with one d electron that really has none, as it does the metal SrVO₃, and VO₂, whose ions really pair."], "structure": {"cell": {"a": 6.264, "b": 8.854, "c": 5.105, "beta": 99.63}, "sites": [["Ti", "4g", 0, 0.313, 0], ["Ti", "4i", 0.2576, 0, 0.392], ["O", "2c", 0, 0, 0.5], ["O", "4i", 0.4313, 0, 0.7355], ["O", "8j", 0.2308, 0.1732, 0.1913]], "relaxed_in": "r²SCAN+U (U = 1.4 eV on Ti)", "starting_structure": "a calculated one from the Alexandria database"}, "ground_state": {"method": "r²SCAN+U", "program": "dft", "energy_above_hull_meV_per_atom": 43, "magnetic_order": "antiferromagnetic"}, "notes_on_the_results": {"notes": ["The anisotropy is not settled, since second variation couldn't be solved, and self-consistent runs alone aren't made for an order of so low a symmetry. The finest k-mesh has 135 points, with a smearing of 0.05 eV.", "The remaining notes are on the crystal's structure and ground state.", "Another structure of this formula, one from the Materials Project in space group P1, lies 39 meV per atom below the crystal."]}, "run_times": {"this_calculation": ["r²SCAN single point with force-theorem magnetic anisotropy, stopped by an error (11 atoms, 75 k-points, spin-polarised): 25 s on 16 vCPUs (AMD EPYC).", "r²SCAN single point, 2 runs (11 atoms, spin-polarised): 34 s (75 k-points) and 55 s (135 k-points) on 4 vCPUs (AMD EPYC).", "pymatgen, Ewald sums of magnetic dipoles: 1 s on 4 vCPUs (Intel Xeon).", "Together these used 13 vCPU-minutes."]}}